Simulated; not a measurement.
{"series": "abstraction by a radical, as the crystal changes (reaction: CH₃(g) + H* → CH₄(g); face: (110); cover of the other sites: H)", "what_changes": "the crystal", "about": "These values are gathered from the members' own records, and the series may have further members that aren't given here. A pair of members is compared in the methods that have both. The methods disagree on it if two put it in opposite orders, each by more than any stated margin, and it's otherwise too close to tell if one is within that margin. Signs are counted likewise. A percentage is null where the mean size is within the margin. Agreement between methods doesn't show that they're right.", "quantities": [{"quantity": "the largest rise on the whole way from the reactants to the products, any desorption included, in eV", "methods_and_checks": ["Plane-wave PAW DFT on slabs in the DFT code, with no zero-point terms. A learned potential proposed the structures, r²SCAN+rVV10 converged them, and any other method is a single point on those. This sort of step missed our check against measurements. Against 3 measured activation energies for an H atom to take hydrogen from silicon or diamond, with zero-point terms added and the lowest of our mechanisms for each, r²SCAN+rVV10 was off by 0.15 eV on average (131% of their mean size), and too low in each. Most of that error is diamond's, as silicon has almost no barrier. RPBE has no dispersion term, so can put a state that dispersion binds, as it does a large adsorbed molecule, far too high. The methods' agreement is therefore also counted without it. A value “on a cluster” is a hybrid's on the slab, corrected to the named method on a cluster that is cut from it, and so isn't independent of that hybrid's."], "members": [{"member": "Ge, at a surface Ge atom", "note": "No saddle was found.", "r²SCAN+rVV10": 0.08, "CCSD(T) on a cluster": 0.11, "HSE06-D3(BJ)": 0.13, "rev-vdW-DF2": 0.09, "RPBE": 0.04, "ωB97M-V on a cluster": 0.11}, {"member": "diamond, at a surface C atom", "r²SCAN+rVV10": 0.37, "CCSD(T) on a cluster": 0.57, "HSE06-D3(BJ)": 0.41, "rev-vdW-DF2": 0.25, "RPBE": 0.51, "ωB97M-V": 0.55}], "agreement": {"margin": 0.03, "all methods but CCSD(T) on a cluster and RPBE and ωB97M-V on a cluster": {"on_each_member's_sign": {"agree": 2, "disagree": 0}, "on_each_pair's_order": {"agree": 1, "disagree": 0}}, "all methods": {"on_each_member's_sign": {"agree": 2, "disagree": 0}, "on_each_pair's_order": {"agree": 1, "disagree": 0}}, "HSE06-D3(BJ) against r²SCAN+rVV10": {"on_each_member's_sign": {"agree": 2, "disagree": 0}, "on_each_pair's_order": {"agree": 1, "disagree": 0}, "mean_difference": 0.045, "mean_absolute_difference_as_percent_of_the_mean_size": 20.0, "mean_absolute_difference_in_changes_between_members_as_percent_of_their_mean_size": 3.4}, "rev-vdW-DF2 against r²SCAN+rVV10": {"on_each_member's_sign": {"agree": 2, "disagree": 0}, "on_each_pair's_order": {"agree": 1, "disagree": 0}, "mean_difference": -0.055, "mean_absolute_difference_as_percent_of_the_mean_size": 28.9, "mean_absolute_difference_in_changes_between_members_as_percent_of_their_mean_size": 44.8}, "CCSD(T) on a cluster against r²SCAN+rVV10": {"on_each_member's_sign": {"agree": 2, "disagree": 0}, "on_each_pair's_order": {"agree": 1, "disagree": 0}, "mean_difference": 0.115, "mean_absolute_difference_as_percent_of_the_mean_size": 51.1, "mean_absolute_difference_in_changes_between_members_as_percent_of_their_mean_size": 58.6}, "RPBE against r²SCAN+rVV10": {"on_each_member's_sign": {"agree": 2, "disagree": 0}, "on_each_pair's_order": {"agree": 1, "disagree": 0}, "mean_difference": 0.05, "mean_absolute_difference_as_percent_of_the_mean_size": 40.0, "mean_absolute_difference_in_changes_between_members_as_percent_of_their_mean_size": 62.1}}}, {"quantity": "the adsorption energy, in eV", "methods_and_checks": ["Plane-wave PAW DFT on slabs in the DFT code, with no zero-point terms. A learned potential proposed the structures, r²SCAN+rVV10 converged them, and any other method is a single point on those. This sort of step missed our check against measurements. Against 3 measured activation energies for an H atom to take hydrogen from silicon or diamond, with zero-point terms added and the lowest of our mechanisms for each, r²SCAN+rVV10 was off by 0.15 eV on average (131% of their mean size), and too low in each. Most of that error is diamond's, as silicon has almost no barrier. RPBE has no dispersion term, so can put a state that dispersion binds, as it does a large adsorbed molecule, far too high. The methods' agreement is therefore also counted without it. A value “on a cluster” is a hybrid's on the slab, corrected to the named method on a cluster that is cut from it, and so isn't independent of that hybrid's."], "members": [{"member": "Ge, at a surface Ge atom", "r²SCAN+rVV10": -0.1, "CCSD(T) on a cluster": -0.12, "HSE06-D3(BJ)": -0.14, "rev-vdW-DF2": -0.11, "RPBE": 0.04, "ωB97M-V on a cluster": -0.12}, {"member": "diamond, at a surface C atom", "r²SCAN+rVV10": -0.14, "CCSD(T) on a cluster": -0.15, "HSE06-D3(BJ)": -0.15, "rev-vdW-DF2": -0.15, "RPBE": 0.07, "ωB97M-V": -0.16}], "agreement": {"margin": 0.03, "all methods but CCSD(T) on a cluster and RPBE and ωB97M-V on a cluster": {"on_each_member's_sign": {"agree": 2, "disagree": 0}, "on_each_pair's_order": {"agree": 0, "disagree": 0, "too_close_to_tell": 1}}, "all methods": {"on_each_member's_sign": {"agree": 0, "disagree": 2}, "on_each_pair's_order": {"agree": 0, "disagree": 0, "too_close_to_tell": 1}}, "HSE06-D3(BJ) against r²SCAN+rVV10": {"on_each_member's_sign": {"agree": 2, "disagree": 0}, "on_each_pair's_order": {"agree": 0, "disagree": 0, "too_close_to_tell": 1}, "mean_difference": -0.025, "mean_absolute_difference_as_percent_of_the_mean_size": 20.8, "mean_absolute_difference_in_changes_between_members_as_percent_of_their_mean_size": 75.0}, "rev-vdW-DF2 against r²SCAN+rVV10": {"on_each_member's_sign": {"agree": 2, "disagree": 0}, "on_each_pair's_order": {"agree": 1, "disagree": 0}, "mean_difference": -0.01, "mean_absolute_difference_as_percent_of_the_mean_size": 8.3, "mean_absolute_difference_in_changes_between_members_as_percent_of_their_mean_size": 0.0}, "CCSD(T) on a cluster against r²SCAN+rVV10": {"on_each_member's_sign": {"agree": 2, "disagree": 0}, "on_each_pair's_order": {"agree": 0, "disagree": 0, "too_close_to_tell": 1}, "mean_difference": -0.015, "mean_absolute_difference_as_percent_of_the_mean_size": 12.5, "mean_absolute_difference_in_changes_between_members_as_percent_of_their_mean_size": 25.0}, "RPBE against r²SCAN+rVV10": {"on_each_member's_sign": {"agree": 0, "disagree": 2}, "on_each_pair's_order": {"agree": 0, "disagree": 0, "too_close_to_tell": 1}, "mean_difference": 0.175, "mean_absolute_difference_as_percent_of_the_mean_size": 145.8, "mean_absolute_difference_in_changes_between_members_as_percent_of_their_mean_size": 175.0}}}, {"quantity": "the reaction energy, in eV", "methods_and_checks": ["Plane-wave PAW DFT on slabs in the DFT code, with no zero-point terms. A learned potential proposed the structures, r²SCAN+rVV10 converged them, and any other method is a single point on those. This sort of step missed our check against measurements. Against 3 measured activation energies for an H atom to take hydrogen from silicon or diamond, with zero-point terms added and the lowest of our mechanisms for each, r²SCAN+rVV10 was off by 0.15 eV on average (131% of their mean size), and too low in each. Most of that error is diamond's, as silicon has almost no barrier. RPBE has no dispersion term, so can put a state that dispersion binds, as it does a large adsorbed molecule, far too high. The methods' agreement is therefore also counted without it. A value “on a cluster” is a hybrid's on the slab, corrected to the named method on a cluster that is cut from it, and so isn't independent of that hybrid's."], "members": [{"member": "Ge, at a surface Ge atom", "r²SCAN+rVV10": -1.51, "CCSD(T) on a cluster": -1.54, "HSE06-D3(BJ)": -1.6, "rev-vdW-DF2": -1.74, "RPBE": -1.72, "ωB97M-V on a cluster": -1.61}, {"member": "diamond, at a surface C atom", "r²SCAN+rVV10": -0.49, "CCSD(T) on a cluster": -0.35, "HSE06-D3(BJ)": -0.48, "rev-vdW-DF2": -0.55, "RPBE": -0.65, "ωB97M-V": -0.39}], "agreement": {"margin": 0.03, "all methods but CCSD(T) on a cluster and RPBE and ωB97M-V on a cluster": {"on_each_member's_sign": {"agree": 2, "disagree": 0}, "on_each_pair's_order": {"agree": 1, "disagree": 0}}, "all methods": {"on_each_member's_sign": {"agree": 2, "disagree": 0}, "on_each_pair's_order": {"agree": 1, "disagree": 0}}, "HSE06-D3(BJ) against r²SCAN+rVV10": {"on_each_member's_sign": {"agree": 2, "disagree": 0}, "on_each_pair's_order": {"agree": 1, "disagree": 0}, "mean_difference": -0.04, "mean_absolute_difference_as_percent_of_the_mean_size": 5.0, "mean_absolute_difference_in_changes_between_members_as_percent_of_their_mean_size": 9.8}, "rev-vdW-DF2 against r²SCAN+rVV10": {"on_each_member's_sign": {"agree": 2, "disagree": 0}, "on_each_pair's_order": {"agree": 1, "disagree": 0}, "mean_difference": -0.145, "mean_absolute_difference_as_percent_of_the_mean_size": 14.5, "mean_absolute_difference_in_changes_between_members_as_percent_of_their_mean_size": 16.7}, "CCSD(T) on a cluster against r²SCAN+rVV10": {"on_each_member's_sign": {"agree": 2, "disagree": 0}, "on_each_pair's_order": {"agree": 1, "disagree": 0}, "mean_difference": 0.055, "mean_absolute_difference_as_percent_of_the_mean_size": 8.5, "mean_absolute_difference_in_changes_between_members_as_percent_of_their_mean_size": 16.7}, "RPBE against r²SCAN+rVV10": {"on_each_member's_sign": {"agree": 2, "disagree": 0}, "on_each_pair's_order": {"agree": 1, "disagree": 0}, "mean_difference": -0.185, "mean_absolute_difference_as_percent_of_the_mean_size": 18.5, "mean_absolute_difference_in_changes_between_members_as_percent_of_their_mean_size": 4.9}}}]}